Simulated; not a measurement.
{"formula": "PdAg4Sn", "space_group": "C2/m", "property": "plasma frequency and Fermi velocity", "method": {"name": "r²SCAN", "program": "The DFT code and BoltzTraP2 26.3.1", "known_error": "In our tests on 28 metals, its plasma frequencies missed the measured ones by 13% in the median and were mostly too high, most of all in the magnets Fe and FeSn, at 1.7 and 2.6 times the measured."}, "notes": ["BoltzTraP2 interpolated the bands from 1598 irreducible k-points. The sums over the Fermi surface are at 300 K, without spin–orbit coupling. The plasma frequency is Drude's, unscreened. All electrons are taken to have one mean free path λ, which isn't calculated. Correlations that make electrons heavier are left out."], "structure": {"cell": {"a": 9.213, "b": 4.352, "c": 5.599, "beta": 109.16}, "sites": [["Pd", "2a", 0, 0, 0], ["Ag", "4i", 0.3305, 0, 0.1625], ["Ag", "4i", 0.3351, 0, 0.6733], ["Sn", "2c", 0, 0, 0.5]], "relaxed_in": "r²SCAN", "starting_structure": "a calculated one from the Alexandria database"}, "values": {"plasma_frequency_eV": 6.19, "rms_fermi_velocity_1e5_m_per_s": 9.18, "resistivity_times_mean_free_path_1e-16_ohm_m2": 12.3, "lowest_plasma_frequency_eV": 5.97, "highest_plasma_frequency_eV": 6.37, "resistivity_times_mean_free_path_along_best_axis_1e-16_ohm_m2": 11.9, "resistivity_times_mean_free_path_along_worst_axis_1e-16_ohm_m2": 13.2}, "ground_state": {"method": "r²SCAN", "program": "dft", "energy_above_hull_meV_per_atom": 98, "magnetic_order": "none"}, "notes_on_the_results": {"notes": ["The plasma frequency is 6.37 eV at 6° from c, 6.22 along b and 5.97 at 6° from the normal to the bc plane, with a root mean square of 6.19. On their own k-mesh, these sums have 0.31 states per eV and atom at the Fermi level.", "The resistivity times λ is 13.2 × 10⁻¹⁶ Ω m² at 9° from the normal to the bc plane and 11.9 across that direction, with a harmonic mean of 12.3."]}, "run_times": {"this_property": ["r²SCAN single point with band energies, 6 runs (6 atoms, 480 k-points): from 9 s (bands at 216 k-points) to 39 s (bands at 320 k-points) on 16 vCPUs, summing to 93 s.", "BoltzTraP2, band interpolation and Boltzmann transport, 3 runs (6 atoms, 4 bands): from 10 s (216 irreducible k-points) to 20 s (1,598 irreducible k-points) on 4 vCPUs (AMD EPYC), summing to 40 s.", "Together these used 27 vCPU-minutes."]}}